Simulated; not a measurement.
{"formula": "CsAg(NO3)2", "space_group": "C2/m", "property": "refractive index and optical absorption", "method": {"name": "r²SCAN by independent particles, moved to HSE06's gap, without excitons, local fields, phonons or spin–orbit coupling", "program": "dft", "known_error": "In our tests on 54 crystals with direct gaps over 1.2 eV, it missed the refractive index measured below the gap by 3% on average, while Abbe numbers were about a quarter too high, and absorption near the edge was often only half the measured."}, "notes": ["Local fields, which are strong in a molecule or a molecular ion, would lower the index most along its bonds, and can halve the birefringence.", "The nitrate ion also absorbs light near 4.1 eV, by an excitation within the ion, which a band gap leaves out (in water at 303 nm: Holliman et al., 2017, Sci. Rep. 7, 11105).", "Coordinates of k are in the reciprocal axes of the conventional cell.", "The remaining notes are on the crystal's structure and ground state.", "r²SCAN puts Cu's and Ag's filled d levels too high, so such a compound's gap is typically 0.8 to 1.5 eV too narrow, and can close."], "structure": {"cell": {"a": 20.633, "b": 5.572, "c": 5.496, "beta": 96.13}, "sites": [["Cs", "4i", 0.0905, 0, 0.286], ["Ag", "4i", 0.3213, 0, 0.1796], ["N", "4i", 0.2597, 0, 0.6617], ["N", "4i", 0.4611, 0, 0.2344], ["O", "4i", 0.2186, 0, 0.8127], ["O", "4i", 0.2408, 0, 0.436], ["O", "4i", 0.3196, 0, 0.7322], ["O", "4i", 0.4786, 0, 0.7414], ["O", "8j", 0.0702, 0.3051, 0.7781]], "relaxed_in": "r²SCAN", "starting_structure": "a calculated one from the Materials Project"}, "values": {"refractive_index_at_long_wavelengths": 1.66, "electronic_permittivity": 2.76, "refractive_index_at_589_nm": 1.69, "refractive_index_at_589_nm_by_polarisation": {"along b": 1.63, "perpendicular to the ab plane": 1.65, "along a": 1.78}, "birefringence_at_long_wavelengths": 0.141, "birefringence_at_589_nm": 0.154, "abbe_number": 37, "onset_of_direct_absorption_at_1_per_μm_eV": 4.65, "onset_above_band_gap_eV": 0.15, "onset_of_direct_absorption_at_10_per_μm_eV": 5.59, "direct_absorption_at_589_nm_per_μm": 0, "efficiency_of_an_ideal_solar_cell_0.5_μm_thick_by_direct_absorption_percent": 0.0}, "ground_state": {"method": "r²SCAN", "program": "dft", "energy_above_hull_meV_per_atom": 0, "magnetic_order": "none"}, "notes_on_the_results": {"notes": ["Every transition is moved up by 1.45 eV, which makes the least direct gap 4.50 eV, as in HSE06. That is also its band gap.", "The transition across r²SCAN's least direct gap, at a point near k = (0.52, 0.43, 0), is weak: its Kane energy 2|p|²/m is 0.01 eV, as a mean over polarisations. Several states lie at each end, and the Kane energy is summed over those at one end. The first transition at that point whose mean Kane energy is 1 eV or more lies 2.47 eV higher.", "Some polarisation reaches 1 per μm at 4.60 eV, and at 4.72 eV all of them do, a spread of 0.12 eV. The first polarisation lies at 17° from a and the last at 24° from c, 89° apart.", "Up to 11 eV, the mean ε₂, smoothed, has peaks of 0.52 at 4.9 eV, 1.5 at 5.8 eV, 7.1 at 7.3 eV and 1.7 at 10.2 eV.", "The mean indices, the absorption, its onsets and the efficiency are from n and k averaged over the three principal polarisations, whose permittivities are the eigenvalues of the complex tensor. The electronic permittivity is the mean of those eigenvalues in the static limit, and so needn't be the mean index squared.", "The onsets share the error of HSE06's gap. In our tests on crystals other than halides to which it gave 4 to 6 eV, HSE06 missed 14 measured band gaps by 0.4 eV on average, nearly always too narrow, and 28 edges of absorption by as much, either way."]}, "run_times": {"this_property": ["HSE06 single point with band energies (20 atoms, 25 k-points, bands at 10 k-points): 31 s on 16 vCPUs (AMD EPYC).", "r²SCAN single point with independent-particle optics, 2 runs (20 atoms, 60 k-points): 26 s (1 k-point for the optics, 33 empty bands) and 9.1 min (65 empty bands) on 4 vCPUs (AMD EPYC).", "Together these used 46 vCPU-minutes."]}}